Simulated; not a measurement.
{"material": "amorphous Hf₈₀Si₂₀ oxide", "family": "optical oxide films and glasses", "design": {"base": "Hf", "second": "Si", "second_percent": 20, "third": null, "third_percent": 0, "fourth": null, "fourth_percent": 0}, "nominal_atomic_percent": {"Hf": 26.67, "O": 66.67, "Si": 6.67}, "method": "One cell of this glass, which learned potentials quenched from the melt and DFT then relaxed. One cell's values scatter about the glass's. Springs kept the hot anions from pairing. So fast a quench leaves more disorder than a real glass has, and the composition may really crystallise or unmix. VASP then calculated the cells in r²SCAN+rVV10 at one k-point, without spin. A cell counts as relaxed if no force is over 0.15 eV/Å. A learned potential proposes how the ions follow a strain or a field, and directions in which it slides are pinned. That can leave one cell's modulus a fifth too high. The moduli are Voigt's averages, an upper bound. Neighbours are counted within 1.32 times the cation's usual distance to its three nearest anions, and their means are over the cations. The mean bond length averages each kind of bond's median. The formation energy is from the elements' crystals and molecules, whose runs had their own cutoff and k-meshes, with no correction. The electrons' responses are plain r²SCAN's. The spectrum is of independent electrons on a finer mesh, with the empty bands raised by HSE06's shift. Tauc's line is fitted where α is 30,000 to 200,000 per cm, and no gap is given where it ends well below the cells' lowest transitions. The index is at 633 nm, from ε∞ in a finite field, with that spectrum's dispersion.", "check_against_measurements": {"summary": "Against measurements on dense films and bulk glasses of oxides and oxynitrides, this method's mean error, and its root-mean-square error in a change, were: density 1% low and 5% (45 cases); Young's modulus 18% low and 21% (29 cases); index 1% high and 3% (34 cases); dielectric constant κ 3% low and 37% (76 cases); Tauc gap 13% low and 23% (31 cases, and 1 with no value). Over amorphous materials of all sorts, they were 1% high and 2% for 50 bond lengths, and 1% high and 13% for 53 coordination numbers. No formation energy or thermal conductivity was compared.", "properties": {"density": {"bar": "met", "least_change_taken_as_resolved": "12%"}, "Young's modulus": {"bar": "missed, with an error in a change of 21% (23% among films), against a bar of 11% and 64% for predicting no change", "least_change_taken_as_resolved": "26%"}, "refractive index": {"bar": "missed, with an error in a change of 4.1% among films, against a bar of 3.5% and 19% for predicting no change", "least_change_taken_as_resolved": "7%"}, "dielectric constant κ": {"bar": "missed, with an error in a change of 37% (45% among films), against a bar of 15% and 90% for predicting no change", "least_change_taken_as_resolved": "57%"}, "Tauc gap": {"bar": "missed, with an error in a change of 23%, against a bar of 9% and 39% for predicting no change", "least_change_taken_as_resolved": "26%"}, "mean bond length": {"bar": "missed, with an error in a change of 2.7% among films, against a bar of 2% and 22% for predicting no change", "least_change_taken_as_resolved": "4%"}, "mean coordination number": {"bar": "missed, with an error in a change of 13% (15% among films), against a bar of 10% and 69% for predicting no change", "least_change_taken_as_resolved": "17%"}}}, "atoms_in_the_cell": {"Hf": 27, "O": 68, "Si": 7}, "density_g_per_cm3": 7.909, "youngs_modulus_gpa": 130.949, "mean_coordination": 5.794, "mean_bond_length_angstrom": 2.041, "formation_energy_ev_per_atom": -3.549, "static_dielectric_constant": 14.277, "refractive_index": 1.967, "tauc_gap_ev": 5.703, "bulk_modulus_gpa": 117.491, "shear_modulus_gpa": 49.819, "electronic_dielectric_constant": 3.77, "hse06_gap_between_levels_at_gamma_ev": 5.467, "failures": [], "structure_from_the_learned_potential": {"cubic_cell_side_angstrom": 10.912, "positions_angstrom": {"Hf": [[9.782, 1.802, 5.886], [3.062, 2.638, 3.242], [6.047, 1.171, 4.97], [9.442, 8.519, 0.993], [5.396, 3.631, 10.371], [3.553, 9.016, 4.742], [7.285, 7.688, 4.549], [1.028, 1.385, 8.393], [10.211, 6.148, 9.257], [7.817, 9.941, 9.228], [6.222, 1.834, 2.054], [1.707, 6.564, 6.431], [9.337, 0.971, 0.318], [0.999, 0.072, 3.053], [10.692, 3.691, 3.004], [4.2, 1.251, 7.605], [6.073, 9.432, 1.72], [10.361, 9.47, 6.229], [8.588, 10.589, 3.532], [2.376, 5.927, 2.87], [5.324, 6.966, 10.049], [2.772, 9.337, 8.647], [8.214, 4.86, 0.568], [3.596, 0.961, 0.229], [5.674, 9.114, 7.12], [0.705, 3.426, 10.868], [7.762, 4.555, 4.271]], "O": [[5.68, 6.031, 8.244], [7.777, 8.726, 2.764], [8.078, 0.976, 5.06], [10.524, 0.36, 7.223], [1.883, 4.721, 5.654], [9.833, 4.435, 10.328], [7.077, 7.404, 6.595], [5.899, 2.327, 6.735], [7.84, 0.841, 9.979], [3.236, 7.444, 9.603], [3.445, 8.475, 6.813], [3.104, 2.439, 5.3], [0.407, 5.666, 3.613], [8.711, 9.143, 5.151], [2.064, 10.269, 4.546], [5.57, 8.653, 5.012], [8.552, 2.529, 7.226], [9.563, 3.446, 4.683], [3.949, 5.098, 10.186], [8.91, 6.73, 0.342], [5.348, 7.87, 0.87], [2.771, 2.831, 7.76], [2.456, 0.244, 7.546], [1.409, 4.223, 1.755], [6.745, 3.561, 8.899], [10.25, 7.82, 2.7], [0.119, 6.082, 7.505], [0.919, 8.695, 7.735], [4.538, 10.288, 8.529], [10.346, 2.572, 1.344], [8.801, 4.602, 2.463], [6.402, 5.476, 10.883], [6.718, 2.924, 3.837], [4.69, 1.554, 3.493], [6.49, 10.803, 3.41], [4.776, 10.872, 5.99], [10.882, 7.909, 10.121], [0.635, 2.617, 6.666], [4.035, 9.232, 2.653], [2.831, 5.762, 7.807], [0.218, 7.777, 5.249], [7.233, 4.675, 6.521], [1.107, 10.36, 9.463], [5.454, 0.276, 0.929], [1.305, 5.285, 9.935], [6.31, 8.47, 9.052], [9.457, 9.074, 8.123], [4.638, 1.868, 9.511], [10.043, 10.503, 1.985], [2.075, 2.077, 10.22], [8.127, 1.113, 1.99], [4.442, 2.681, 1.107], [2.74, 7.228, 1.446], [10.533, 1.929, 9.787], [9.767, 10.024, 10.314], [2.72, 7.182, 4.47], [10.4, 0.071, 4.612], [2.432, 1.095, 1.917], [6.989, 3.163, 0.711], [7.093, 10.389, 7.401], [6.534, 6.01, 3.855], [3.64, 4.526, 3.18], [8.37, 6.076, 8.515], [8.982, 6.367, 4.622], [3.257, 9.76, 0.078], [7.635, 9.324, 0.365], [1.489, 9.419, 1.939], [0.976, 2.22, 3.673]], "Si": [[2.745, 5.849, 9.389], [7.1, 6.071, 7.532], [2.915, 8.861, 1.452], [7.127, 3.211, 7.411], [10.818, 9.249, 9.143], [10.376, 6.955, 4.031], [2.125, 3.258, 6.296]]}}, "structure_relaxed_by_dft": {"cubic_cell_side_angstrom": 10.862, "positions_angstrom": {"Hf": [[9.75, 1.789, 5.842], [3.038, 2.642, 3.208], [6.002, 1.148, 4.944], [9.416, 8.492, 0.98], [5.376, 3.624, 10.333], [3.548, 9.02, 4.714], [7.265, 7.642, 4.521], [1.023, 1.402, 8.351], [10.173, 6.122, 9.219], [7.767, 9.905, 9.165], [6.181, 1.833, 2.051], [1.76, 6.584, 6.417], [9.27, 0.987, 0.305], [0.978, 0.072, 3.021], [10.646, 3.683, 3.006], [4.183, 1.254, 7.562], [6.042, 9.393, 1.707], [10.347, 9.429, 6.178], [8.542, 10.535, 3.511], [2.404, 5.89, 2.882], [5.289, 6.933, 10.012], [2.761, 9.309, 8.628], [8.177, 4.836, 0.567], [3.583, 0.955, 0.212], [5.636, 9.04, 7.074], [0.706, 3.409, 10.837], [7.72, 4.524, 4.263]], "O": [[5.633, 5.982, 8.212], [7.734, 8.682, 2.745], [8.032, 0.972, 5.033], [10.481, 0.359, 7.188], [1.885, 4.732, 5.603], [9.787, 4.406, 10.29], [7.028, 7.351, 6.56], [5.885, 2.289, 6.717], [7.777, 0.855, 9.908], [3.207, 7.409, 9.547], [3.428, 8.409, 6.785], [3.102, 2.435, 5.279], [0.415, 5.644, 3.566], [8.689, 9.085, 5.128], [1.991, 10.201, 4.55], [5.558, 8.616, 4.967], [8.54, 2.503, 7.207], [9.512, 3.435, 4.666], [3.923, 5.079, 10.174], [8.867, 6.706, 0.341], [5.3, 7.826, 0.883], [2.758, 2.829, 7.731], [2.444, 0.243, 7.526], [1.466, 4.152, 1.783], [6.734, 3.564, 8.872], [10.187, 7.802, 2.706], [0.154, 6.072, 7.487], [0.932, 8.66, 7.694], [4.53, 10.25, 8.494], [10.296, 2.556, 1.353], [8.765, 4.579, 2.459], [6.365, 5.455, 10.849], [6.685, 2.889, 3.826], [4.645, 1.531, 3.469], [6.445, 10.748, 3.387], [4.697, 10.788, 5.933], [10.84, 7.888, 10.086], [0.629, 2.635, 6.634], [3.994, 9.214, 2.636], [2.826, 5.682, 7.782], [0.238, 7.725, 5.233], [7.197, 4.632, 6.484], [1.092, 10.331, 9.426], [5.428, 0.276, 0.909], [1.288, 5.264, 9.923], [6.273, 8.426, 9.006], [9.413, 9.023, 8.065], [4.621, 1.874, 9.462], [9.997, 10.472, 1.963], [2.063, 2.073, 10.169], [8.079, 1.103, 1.987], [4.411, 2.671, 1.106], [2.729, 7.175, 1.431], [10.48, 1.933, 9.744], [9.705, 10.0, 10.245], [2.728, 7.171, 4.452], [10.341, 0.08, 4.578], [2.413, 1.079, 1.895], [6.973, 3.138, 0.705], [7.039, 10.34, 7.332], [6.506, 5.977, 3.805], [3.686, 4.509, 3.197], [8.33, 6.037, 8.48], [8.948, 6.32, 4.629], [3.24, 9.707, 0.057], [7.601, 9.294, 0.355], [1.455, 9.365, 1.897], [0.963, 2.197, 3.684]], "Si": [[2.725, 5.813, 9.359], [7.057, 6.019, 7.5], [2.89, 8.807, 1.43], [7.113, 3.174, 7.393], [10.764, 9.217, 9.09], [10.333, 6.917, 4.022], [2.121, 3.274, 6.264]]}}, "run_times": ["melt and quench on the learned potential PET-MAD-S 1.6, 4 runs (99 to 102 atoms): 4,720 to 8,307 s each on 4 vCPUs (AMD EPYC, Intel Xeon).", "r²SCAN+rVV10 relaxation in VASP, 6 runs (99 to 102 atoms): 295 to 596 s each on 16 vCPUs (AMD EPYC).", "r²SCAN response to a field in VASP, 4 runs (99 to 102 atoms): 1,277 to 1,875 s each on 16 vCPUs (AMD EPYC).", "r²SCAN+rVV10 force constants in VASP, 4 runs (99 to 102 atoms): 483 to 808 s each on 16 vCPUs (AMD EPYC, Intel Xeon).", "r²SCAN+rVV10 elastic constants in VASP, 5 runs (99 to 102 atoms): 859 to 2,600 s each on 16 vCPUs (AMD EPYC, Intel Xeon).", "HSE06 levels in VASP, 4 runs (99 to 102 atoms): 155 to 281 s each on 16 vCPUs (AMD EPYC, Intel Xeon).", "r²SCAN optical spectrum in VASP, 4 runs (99 to 102 atoms): 449 to 771 s each on 16 vCPUs (AMD EPYC, Intel Xeon).", "melt and quench on the learned potential PET-MAD-S 1.6 (with VASP's single points, to correct its pressure), 2 runs (102 atoms): 6,279 to 7,161 s each on 4 vCPUs (AMD EPYC).", "r²SCAN+rVV10 elastic constants in VASP, with no result: 1,302 s on 16 vCPUs (AMD EPYC)."]}